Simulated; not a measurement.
{"formula": "Li2TiGeO5", "space_group": "P4/nmm", "property": "lattice thermal conductivity", "of": {"temperature_K": 300}, "method": {"name": "harmonic phonons by finite displacements in r²SCAN", "program": "Our DFT code for the forces and phonopy 4.13 for the interpolation, with our own scripts for the force constants and sums", "known_error": "In our tests of r²SCAN, 11 of 136 crystals with a measured structure had an imaginary mode, and in 7 crystals whose lowest mode was at 20i to 73i cm⁻¹, VASP's lay within 9 cm⁻¹ of it."}, "notes": ["The remaining notes are on the crystal's structure and ground state.", "In a wide-gap oxide of Ti, V, Nb, Ta, Mo or W, the gap in r²SCAN is typically 0 to 15% below the measured edge of absorption, by our tests."], "caution": "Some of these results are doubtful; see the notes after them.", "structure": {"origin_choice": 2, "cell": {"a": 6.603, "c": 4.432}, "sites": [["Li", "4d", 0, 0, 0], ["Ti", "2c", 0.25, 0.25, 0.3914], ["Ge", "2b", 0.75, 0.25, 0.5], ["O", "2c", 0.25, 0.25, 0.7756], ["O", "8i", 0.25, 0.5367, 0.2662]], "relaxed_in": "r²SCAN", "starting_structure": "a calculated one from the Materials Project"}, "values": {"conductivity_W_per_m_K": null}, "ground_state": {"method": "r²SCAN", "program": "our DFT code", "energy_above_hull_meV_per_atom": 1, "magnetic_order": "none"}, "notes_on_the_results": {"notes": ["No conductivity was calculated, since the Boltzmann equation needs every phonon to be real.", "There are imaginary modes at 11 of the 12 wavevectors that were calculated. The lowest calculated mode is 114i cm⁻¹ at Z. It has 47% of its kinetic energy on O and 42% on Li, and moves the atoms mostly perpendicular to c. Li moves furthest. So the crystal would distort at 0 K, unless zero-point motion prevents it. Heat can make such a structure stable, which harmonic phonons can't show."]}, "run_times": {"this_property": ["Our DFT code, r²SCAN single point, 15 runs (18 atoms, 64 k-points): 9 to 17 s each on 4 vCPUs (AMD EPYC), summing to 3.8 min.", "Our DFT code, r²SCAN single point, 79 runs: from 8 s (36 atoms, 32 k-points) to 30 s (72 atoms, 16 k-points) on 16 vCPUs, summing to 25 min.", "Our DFT code, r²SCAN DFPT permittivity and Born charges with their ground state (18 atoms, 48 k-points, further k-points of its own for the field's response): 8 s on 16 vCPUs (AMD EPYC).", "phonopy, phonon spectrum and thermal properties from given force constants (18 atoms): 4 s on 4 vCPUs (AMD EPYC).", "phonopy, phonon density of states from given force constants (18 atoms): 2 s on 4 vCPUs (AMD EPYC).", "Together these used 6.9 vCPU-hours."]}}